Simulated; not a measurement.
{"formula": "PdTe", "space_group": "R3m", "property": "surface energy and work function", "of": {"face": "(1 0 -1 1)", "terminations": ["2 Te, with 2 Pd at 1.02 Å beneath it as cut", "Te, with Pd at 0.41 Å beneath it as cut"]}, "method": {"name": "r²SCAN on a slab", "program": "dft", "known_error": "In our r²SCAN tests, work functions were 0.2 eV too low on average and up to 0.7 (37 faces of 16 crystals), and five elements' mean surface energies within 21% of measurement; compounds' are untested."}, "notes": ["The surface stress is rough: in our test on one face of a metal, it went from 0.8 to 1.9 N/m with the mesh and the thickness.", "The cut breaks 15.5 Pd–Te (2.70 to 2.76 Å) bonds per nm², for the two new faces together.", "The slab's two sides differ, so its energy and stress are their means, and any pair of numbers is in the order of the terminations.", "The slab is bare and stoichiometric. A learned potential (PET-OMat) chose its cut and starting positions, from which r²SCAN relaxed it, with its middle held. A reconstruction may have been missed, and no other thickness was tried.", "The values leave out spin–orbit coupling."], "structure": {"cell": {"a": 11.194, "c": 3.769}, "sites": [["Pd", "9b", 0.0848, 0.9152, 0], ["Te", "9b", 0.2202, 0.7798, 0.154]], "relaxed_in": "r²SCAN", "starting_structure": "a calculated one from the Open Quantum Materials Database", "slab": {"atoms": 30, "thickness_A": 17.6, "surface_cell": {"a": 6.58, "b": 6.58, "gamma": 116.4}}}, "values": {"mean_surface_energy_J_per_m2": 0.61, "work_function_eV": [4.9, 4.9], "mean_tensile_surface_stress_averaged_over_directions_N_per_m": 0.3, "outer_atoms_move_out_from_slab_middle_A": [{"Te": -0.04}, {"Te": 0.0}]}, "ground_state": {"method": "r²SCAN", "program": "dft", "energy_above_hull_meV_per_atom": 5, "magnetic_order": "none"}, "run_times": {"this_property": ["The learned potential PET-OMat, first guess at the structure, which DFT may not use (6 atoms): 8 s on 4 vCPUs (Intel Xeon).", "The learned potential PET-OMat, screening and relaxations of candidate slabs, 3 runs (at most 112 atoms): from 55 s (1 face) to 3.5 min (12 faces) on 16 vCPUs, summing to 5.5 min.", "r²SCAN relaxation in a fixed cell, 3 runs (cell with vacuum): from 38 s (18 atoms, 60 k-points, 4 steps) to 77 s (30 atoms, 36 k-points, 5 steps) on 16 vCPUs (AMD EPYC), summing to 3.0 min.", "r²SCAN single point, 3 runs (cell with vacuum): from 53 s (18 atoms, 135 k-points) to 61 s (30 atoms, 75 k-points) on 16 vCPUs (AMD EPYC), summing to 2.8 min.", "r²SCAN single point, 3 runs (6 atoms): from 1.7 min (1,539 k-points) to 2.6 min (1,620 k-points) on 4 vCPUs (AMD EPYC), summing to 6.9 min.", "Together these used 3.5 vCPU-hours.", "These runs were for 3 cuts of its faces together."]}}